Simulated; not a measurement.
{"formula": "FrCmS2", "space_group": "R-3m", "property": "refractive index and optical absorption", "method": {"name": "r²SCAN+rVV10 by independent particles, moved to HSE06's gap, without excitons, local fields, phonons or spin–orbit coupling", "program": "dft", "known_error": "We have no test on magnets, and in our tests on 54 other crystals with direct gaps over 1.2 eV, it missed the refractive index measured below the gap by 3% on average."}, "notes": ["In a magnet one shift for all transitions is crude, and those within an ion's own shell, which colour many such crystals, are missing. If p, d or f levels of Cm form a band edge, spin–orbit coupling mixes them, which can brighten a weak or forbidden transition, though not one that parity forbids, and can shrink the spread between polarisations. r²SCAN+rVV10 misplaces the f levels of Cm, so the transitions from or to them are unreliable.", "Spin–orbit coupling, which is left out, narrows the band gap by an estimated 0.20 eV, and may move the onsets by as much.", "The onsets share the error of HSE06's gap. We have no test on such magnets, and in our tests on four magnetic dioxides of actinides HSE06 missed the measured gap by 0.3 eV on average.", "The remaining notes are on the crystal's structure and ground state.", "Nearly all the compounds of Cm and Fr from which the hull is built are copies of like elements' compounds, so a missing competing phase is likelier than usual.", "The gap in r²SCAN+rVV10 is typically 20 to 30% too narrow, by our tests.", "With spin–orbit coupling a gap in r²SCAN+rVV10 is usually too narrow, so it needn't be nearer the real one than the gap without.", "r²SCAN+rVV10 can choose the wrong magnetic order, or give one to a crystal that really has none."], "caution": "Some of these results are doubtful; see the notes after them.", "structure": {"cell": {"a": 4.161, "c": 24.568}, "sites": [["Fr", "3a", 0, 0, 0], ["Cm", "3b", 0, 0, 0.5], ["S", "6c", 0, 0, 0.2272]], "relaxed_in": "r²SCAN+rVV10", "starting_structure": "a guess, made by putting other elements into another crystal's structure, with its cell estimated from like compounds, by learned potentials and a fit to DFT's volumes"}, "values": {"refractive_index_at_long_wavelengths": 2.26, "electronic_permittivity": 5.13, "refractive_index_at_589_nm": 2.39, "refractive_index_at_589_nm_by_polarisation": {"across c": 2.42, "along c": 2.32}, "birefringence_at_long_wavelengths": 0.089, "birefringence_at_589_nm": 0.12, "abbe_number": 12, "onset_of_direct_absorption_at_1_per_μm_eV": 3.05, "onset_above_band_gap_eV": 0.15, "onset_of_direct_absorption_at_10_per_μm_eV": 3.47, "direct_absorption_at_589_nm_per_μm": 0, "efficiency_of_an_ideal_solar_cell_0.5_μm_thick_by_direct_absorption_percent": 4.1}, "ground_state": {"method": "r²SCAN+rVV10", "program": "dft", "energy_above_hull_meV_per_atom": 0, "magnetic_order": "antiferromagnetic"}, "notes_on_the_results": {"notes": ["Every transition is moved up by 0.65 eV, which makes the least direct gap 2.95 eV, as in HSE06. The band gap in HSE06 is 2.90 eV, and without phonons nothing is absorbed between the two.", "The transition across r²SCAN+rVV10's least direct gap is weak: its Kane energy 2|p|²/m is 0.66 eV, as a mean over polarisations (0.99 across c and 0.00 along c). The first transition at that point whose mean Kane energy is 1 eV or more lies 1.79 eV higher.", "Some polarisation reaches 1 per μm at 2.97 eV, and at 3.39 eV all of them do, a spread of 0.43 eV. By axis, it is first reached at 3.00 eV across c and 3.22 eV along c.", "Up to 10 eV, the mean ε₂, smoothed by 0.1 eV, has peaks of 5.3 at 4.8 eV and 6.9 at 7.3 eV.", "Sunlight (AM1.5G) offers 2.4 mA/cm² above the band gap of 2.90 eV, of which a film 500 nm thick on a mirror, with no reflection at its front, absorbs 1.7. With only the radiative loss of a perfect absorber with that gap, a film's efficiency would be 4.1%.", "The order of its spins splits polarisations that the given structure makes alike, so the spread of the onsets is unsure, and the birefringence may owe something to that order."]}, "run_times": {"this_property": ["HSE06 single point with band energies (8 atoms, 30 k-points, bands at 3 k-points, spin-polarised): 5.0 min on 16 vCPUs (Intel Xeon).", "r²SCAN+rVV10 single point with independent-particle optics, 2 runs (8 atoms, 196 k-points, spin-polarised): 51 s (1 k-point for the optics, 40 empty bands) and 6.9 min (68 empty bands, k·p interpolation between the k-points) on 16 vCPUs (Intel Xeon).", "Together these used 3.4 vCPU-hours."]}}